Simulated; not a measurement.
{"step": "chd* → cyclo[CH2CHCHCHCHCH]* + H*", "covered_by": "N(CH3)2*, 4 in the cell, or 3.6 a nm²", "abbreviations": {"chd": "1,3-cyclohexadiene, C6H8"}, "face": "Mo(110)", "about": "Part of a network of reactions for the thermal atomic layer deposition of Mo on itself. The slab was cut from the crystal at rev-vdW-DF2's lattice (a = 3.149 Å), and is 6.7 Å thick, with its lowest 50% of atoms held. In rev-vdW-DF2's tests of this slab with Cl, CO and an adatom, a finer k-mesh than the energies' moved an energy of adsorption by up to 0.03 eV (1.5%), a wider cell (where the site was the same) by 0.02 eV (0.8%), and more held layers by 0.02 eV (0.9%), where the percentages are of those energies' mean size. ", "method": "Plane-wave PAW DFT in our DFT code. rev-vdW-DF2 made the structures and vibrations, from starts that learned potentials proposed, and r²SCAN+rVV10, optB88-vdW and RPBE are single points on those structures. optB88-vdW is close kin to rev-vdW-DF2, so their agreement shows little. RPBE has no dispersion, so it binds large fragments too weakly, to the slab and to each other. A star marks what is adsorbed. Energies are electronic, with no zero-point energy unless they say so. PET-MAD ran with D3 dispersion. The slab is Mo64, with its lowest 32 atoms held, in a cell of 1.12 nm² by 25 Å, with a dipole correction. Its k-mesh is 2×2 shifted for structures and 3×3 for energies, which are extrapolated from a Gaussian smearing of 0.2 eV. Each energy had a search for lower electronic states. rev-vdW-DF2's also tested for a magnet, and the other methods have spin only where it found one. In a bond or a structure the slab's atoms are marked (s) and the layer's (l), and z is from the slab's highest atom under the layer alone. Atoms count as bonded within 1.22 times the sum of their covalent radii plus 0.1 Å, and hollows of different stacking aren't told apart. Wavenumbers are with the slab held still, so by the reduced mass the stretch of a bond to one of its atoms is too low, by up to about half where that atom is much the lighter. The layer is held still too, so the stretch of a heavy atom's bond to one of its light atoms can be several times too low. The layer's copies are spectators, and whatever the equation names is added to them. Every structure has that same count, which stay whole on the slab but are arranged anew, and its energy is taken against the layer alone, as its own search arranged it, which needn't be the lowest way. What is added can squeeze the spectators into the rest of a small cell, which can cost more than on a wide face at this coverage. Only a metal atom that is added, bare or in a complex, may bond to spectators, and not if one of its ligands is their like. Any other bond to one counts as another species, and so as another step. Whether such a layer would form, or last at a process's temperature, isn't tested here. Each reactant and product is at its lowest found, in a cell of its own with the whole layer.", "the_layer_alone_in_rev-vdW-DF2": {"copies_by_their_bonds": {"N to 2 Mo": 4}}, "search": "The learned potential PET-MAD began 18 scans and 40 guesses with the bonds half made, tried tops in 64 further arrangements of the spectators, and refined the lowest. DFT tried 3 of its lowest paths, and a lower one may exist. Moves between sites, of the spectators too, are taken to be faster than the step.", "known_errors": ["Against 15 barriers of small molecules on Ru, Rh, Ir and NiAl, derived from measurements (three are those of functionals that match molecular beams, one of them RPBE), the mean absolute error was 0.41 eV (46% of the mean size) in rev-vdW-DF2, 0.50 (55%) in r²SCAN+rVV10, 0.35 (39%) in optB88-vdW and 0.16 (18%) in RPBE. On average rev-vdW-DF2 put the 7 from the gas 0.56 eV (77%) too low, the 5 splittings on the surface 0.29 eV (31%) too low and the 3 recombinations 0.28 eV (22%) too high. In rev-vdW-DF2, 29 differences between them of over 0.2 eV (0.87 on average) were 58% off, and 86% had the right sign. So rev-vdW-DF2 missed our pass mark (0.2 eV and 25%, with differences under 50% off and 85% right in sign). RPBE met it. Trends between faces are barely tested. No measured case had a halogen, a precursor or a large ligand, or was on Mo or a silicide.", "That check is of clean faces. Among spectators only two values were checked, water's binding among O on Ru and CO's barrier to burning among O on Rh (with 0.44 of a layer, against the measured 0.5), and the mean absolute error was 0.18 eV (20% of the mean size) in rev-vdW-DF2, 0.33 (37%) in r²SCAN+rVV10, 0.18 (21%) in optB88-vdW and 0.27 (30%) in RPBE. These are too few for a pass.", "A lower arrangement may exist. A fragment that is no step's reactant has seldom had such a start.", "Of 161 random states and tops on covered faces, a search twice as long from another seed found one lower by over 0.1 eV for 29 (18%), by 1.12 eV at most, and only a higher one for 25. It found one for 1 of the 2 that had none.", "In 14 random cases with no spin in the narrower cells, VASP's r²SCAN+rVV10 gave the saddles' heights over their two ends within 0.008 eV of this program's on average (1.0% of their mean size), and 0.04 eV at worst."], "outcome": "The top is a saddle that was converged on DFT's forces, with a negative curvature along its mode. DFT relaxations from its two sides gave the structures before and after it. Those could stop at 0.05 eV/Å, so either may be a shelf and no true minimum.", "top_above_the_reactants_eV": {"covered": {"rev-vdW-DF2": 0.23, "r²SCAN+rVV10": 0.24, "optB88-vdW": 0.31, "RPBE": 0.33, "range": "0.10 eV, 36% of their mean size (0.08 eV without RPBE)"}, "clean": {"rev-vdW-DF2": 0.24, "r²SCAN+rVV10": 0.27, "optB88-vdW": 0.27, "RPBE": 0.29}}, "top_above_the_free_molecule_eV": {"covered": {"rev-vdW-DF2": -0.95, "r²SCAN+rVV10": -1.25, "optB88-vdW": -0.78, "RPBE": 1.65, "range": "2.90 eV, 251% of their mean size (0.47 eV without RPBE)", "signs": "differ, but only by RPBE's"}, "clean": {"rev-vdW-DF2": -2.43, "r²SCAN+rVV10": -2.77, "optB88-vdW": -2.18, "RPBE": -0.71}}, "rise_of_the_top_from_the_clean_face_eV": {"rev-vdW-DF2": 1.49, "r²SCAN+rVV10": 1.52, "optB88-vdW": 1.4, "RPBE": 2.37, "range": "0.97 eV, 57% of their mean size (0.12 eV without RPBE)", "signs": "agree"}, "rates": {"about": "By transition-state theory, at kT/h over the highest in free energy of the top and the two sides, with no tunnelling, diffusion or count of equivalent paths. Where two fragments meet, a constant is per site, and is to be multiplied by both coverages. The adsorbate's atoms vibrate harmonically on a rigid slab, with imaginary modes and those under 50 cm⁻¹ raised to that, which understates the entropy of what is loosely bound. They leave out the layer's own vibrations and the entropy of its arrangements. The products apart have no energy here, so no rise to them is counted.", "°C": [200, 300, 400], "forward": {"rev-vdW-DF2_zero_point_change_to_the_top_eV": -0.12, "rev-vdW-DF2_prefactor_over_the_top_at_300_°C_per_s": "9.9e+12", "log10_rate_constant_per_s": {"rev-vdW-DF2": [11.8, 12.0, 12.2], "r²SCAN+rVV10": [11.7, 12.0, 12.2], "optB88-vdW": [10.9, 11.3, 11.7], "RPBE": [10.7, 11.2, 11.5], "range": [1.1, 0.8, 0.7], "range_without_RPBE": [0.9, 0.7, 0.5]}}, "from_the_gas": {"about": "Of an ideal gas that is trapped at every collision, and then either leaves or takes this step, on 15 sites a nm². It assumes a free way to where the path begins, which may be a ready hole in the layer, so the real chance may be orders of magnitude lower.", "collisions_per_site_and_s_at_10_Pa": [9000.0, 8200.0, 7600.0], "log10_chance_per_collision_if_the_way_in_is_free": {"rev-vdW-DF2": [0.0, 0.0, 0.0], "r²SCAN+rVV10": [0.0, 0.0, 0.0], "optB88-vdW": [0.0, 0.0, 0.0], "RPBE": [-21.9, -19.0, -16.9], "range": [21.9, 19.0, 16.9], "range_without_RPBE": [0.0, 0.0, 0.0]}}}, "in_rev-vdW-DF2": {"apart": {"chd*": "C to 2 Mo (×2); C to 1 Mo (×2); H to 1 Mo"}, "along_the_path": {"before": {"eV_against_the_top_on_the_structures_mesh": -0.11, "parting_C7–H9_Å": 1.19, "bonded": "C to 1 Mo (×2); C to 2 Mo (×3); H to 1 Mo"}, "top": {"eV_against_the_top_on_the_structures_mesh": 0.0, "parting_C7–H9_Å": 1.49, "bonded": "C to 1 Mo (×2); C to 2 Mo (×3); H to 2 Mo"}, "after": {"eV_against_the_top_on_the_structures_mesh": -0.41, "parting_C7–H9_Å": 2.32, "bonded": "C to 1 Mo (×2); C to 2 Mo (×3); H to 3 Mo"}}, "at_the_top": {"bonds_to_the_slab_Å": {"C1–Mo(s)": [2.16], "C3–Mo(s)": [2.44, 2.5], "C5–Mo(s)": [2.42, 2.52], "C7–Mo(s)": [2.35], "H9–Mo(s)": [1.78, 2.16], "C13–Mo(s)": [2.48, 2.5]}, "own_bonds_Å": {"C1–C3": 1.44, "C3–C5": 1.47, "C5–C7": 1.47, "C7–C10": 1.51, "C1–C13": 1.47, "C10–C13": 1.54}, "bader_charge_e": -1.19, "bader_charges_e": {"C1": -0.2, "C3": -0.23, "C5": -0.24, "C7": -0.11, "C10": 0.06, "C13": -0.28}, "work_function_eV": {"the_layer_alone": 3.21, "with_it": 3.08}, "wavenumbers_cm-1": "787i 134 155 171 199 266 310 326 489 491 512 583 621 665 755 769 824 836 878 918 940 985 1045 1052 1088 1125 1158 1202 1284 1317 1321 1332 1358 1414 1815 2825 2963 2985 2992 3057 3065 3087", "to_the_nearest_spectators_Å": ["H9–H(l) 1.91", "H2–H(l) 1.95", "H12–H(l) 1.96"], "structure_Å": "C1 0.00 0.00 2.22; H2 -0.45 -0.83 2.77; C3 1.43 0.01 2.04; H4 1.96 -0.89 2.38; C5 2.19 1.26 2.01; H6 3.23 1.21 2.36; C7 1.50 2.52 2.31; H8 2.14 3.23 2.86; H9 1.12 3.52 1.27; C10 0.10 2.39 2.84; H11 0.14 2.12 3.92; H12 -0.41 3.36 2.77; C13 -0.68 1.30 2.09; H14 -1.72 1.25 2.44; Mo(s) -0.08 -0.01 0.05; Mo(s) 2.65 -0.08 -0.08; Mo(s) 1.82 2.51 -0.03; Mo(s) 0.76 5.08 -0.17; Mo(s) -1.13 2.46 -0.05; H(l) 1.32 5.29 1.95; H(l) -2.11 -1.64 3.39; H(l) -1.78 4.68 3.26"}}, "notes": ["In RPBE the reactant lies above the free molecule at this structure, so barriers and rates from that state mean little there."], "doubts": ["The barrier to getting through the layer from the gas has no estimate here, and may be what limits this step."], "run_times": ["a search for a fragment's layers with the learned potential PET-MAD (136 atoms): 2,316 s on 16 vCPUs (AMD EPYC).", "anneals by molecular dynamics, and relaxations with a learned potential, and not DFT (100 atoms): 126 s on one shared H100.", "relaxations with a learned potential, and not DFT (100 atoms): 2 s on one shared H100.", "rev-vdW-DF2 relaxation of a slab in our DFT code, 5 runs (100 atoms): 68 to 132 s each on 16 vCPUs (AMD EPYC, Intel Xeon).", "rev-vdW-DF2 single point on a slab in our DFT code, with a search for lower electronic states, 3 runs (100 to 114 atoms): 123 to 466 s each on 16 vCPUs (AMD EPYC, Intel Xeon).", "a search for a fragment's poses with the learned potential PET-MAD (78 atoms): 209 s on 16 vCPUs (AMD EPYC).", "a search for a step's saddles with the learned potential PET-MAD, 2 runs (78 to 114 atoms): 297 to 703 s each on 16 vCPUs (AMD EPYC, Intel Xeon).", "a search for a fragment's poses among spectators with the learned potential PET-MAD (114 atoms): 556 s on 16 vCPUs (AMD EPYC).", "rev-vdW-DF2 search for a saddle and its ends in our DFT code, with the learned potential PET-MAD choosing the steps (114 atoms): 1,423 s on 16 vCPUs (Intel Xeon).", "r²SCAN+rVV10 single point on a slab in our DFT code, with a search for lower electronic states, 2 runs (100 to 114 atoms): 133 to 238 s each on 16 vCPUs (AMD EPYC, Intel Xeon).", "optB88-vdW single point on a slab in our DFT code, with a search for lower electronic states, 2 runs (100 to 114 atoms): 53 to 54 s each on 16 vCPUs (AMD EPYC).", "RPBE single point on a slab in our DFT code, with a search for lower electronic states, 2 runs (100 to 114 atoms): 39 to 73 s each on 16 vCPUs (AMD EPYC, Intel Xeon).", "rev-vdW-DF2 force constants of an adsorbate by finite differences in our DFT code, 3 runs (114 atoms): 409 to 561 s each on 16 vCPUs (AMD EPYC)."]}